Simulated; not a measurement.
{"formula": "LiIn2TiCl6", "space_group": "P-1", "property": "Bader charges", "method": {"name": "r²SCAN+U (U = 1.4 eV on Ti), with Bader's analysis of the density", "program": "our DFT code", "known_error": "In our tests on over 100 crystals, our DFT code's and VASP's mean charges of an element differed by 0.01 e in the median, and by about 0.3 e at most, in perchlorates, where our DFT code's match a calculation with all the electrons."}, "notes": ["A Bader charge is not an oxidation state: in a salt it's usually smaller, and in an alloy it also counts how the atoms share the space.", "Our own script averages the atoms' charges, and gives any maximum of the density on a bond between two like atoms of a non-metal or metalloid to those atoms.", "The remaining notes are on the crystal's structure and ground state.", "In our tests on five chlorides and bromides, the gap in r²SCAN with a U was up to 1.5 eV too narrow.", "r²SCAN+U can choose the wrong magnetic order, or give one to a crystal that really has none.", "A U can give moments to a compound with one d electron that really has none, as it does the metal SrVO₃, and VO₂, whose ions really pair.", "With a U, an order of the d orbitals can distort a crystal far more than it really does."], "structure": {"cell": {"a": 6.924, "b": 6.939, "c": 7.055, "alpha": 118.89, "beta": 119.22, "gamma": 90.62}, "sites": [["Li", "1a", 0, 0, 0], ["In", "2i", 0.2528, 0.7641, 0.5168], ["Ti", "1e", 0.5, 0.5, 0], ["Cl", "2i", 0.2274, 0.3055, 0.0176], ["Cl", "2i", 0.245, 0.2474, 0.5177], ["Cl", "2i", 0.2946, 0.7873, 0.9995]], "relaxed_in": "r²SCAN+U (U = 1.4 eV on Ti)", "starting_structure": "a calculated one from the Alexandria database"}, "values": {"mean_charges_e": {"Li": 0.92, "In": 0.84, "Ti": 1.93, "Cl": -0.76}, "mean_basin_volumes_Å3": {"Li": 3.8, "In": 29.4, "Ti": 9.5, "Cl": 28.9}}, "ground_state": {"method": "r²SCAN+U", "program": "our DFT code", "energy_above_hull_meV_per_atom": 2, "magnetic_order": "antiferromagnetic"}, "notes_on_the_results": {"notes": ["The remaining notes are on the crystal's structure and ground state.", "The crystal's relaxation began in space group R-3 with 10 atoms in the primitive cell, and didn't keep that symmetry."]}, "run_times": {"this_property": ["Our DFT code, r²SCAN+U single point with Bader charges (20 atoms, 90 k-points, spin-polarised): 98 s on 16 vCPUs (Intel Xeon)."]}}